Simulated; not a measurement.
{"formula": "MnAu2", "space_group": "Pnma", "property": "relaxed structure and formation energy", "method": {"name": "r²SCAN", "program": "our DFT code", "known_error": "On magnetic metals in our tests, it missed measured formation enthalpies by 0.08 eV per atom and volumes by 2% on average. Its competing phases and elements may have used any of our builds. Put on one zero, their energies agreed within 0.13 meV per atom in nine of ten, but about one magnetic run in fifty ended in another state."}, "notes": ["A learned potential took the relaxation's first steps, and DFT finished it. No distortion of lower symmetry was looked for, except any that an order of spins or orbitals brings, so the crystal may be unstable against one.", "The values with spin–orbit coupling rest on a further run, with no atom moved and the spins started along c. All the others leave it out. In our tests on six compounds, our DFT code and VASP differed by 0.01 eV per atom on average in the coupling's effect on the formation energy.", "The hull is built from a list of measured and predicted phases of these elements, in the same method. Most of those were relaxed by a learned potential and then loosely by DFT, which in a few left the potential's cell as it was.", "In our tests the cohesive energies of 22 transition metals missed by 0.4 eV per atom on average, and a compound carries its elements' errors in proportion.", "The states at the Fermi level are averaged over about 0.1 eV.", "A label such as Au1 counts that element's sites, in the structure's order.", "The formation energy is relative to antiferromagnetic δ-Mn (lower in r²SCAN than its usual form) and fcc Au.", "r²SCAN can give a metal moments that are too large, or that the real one lacks, and can choose the wrong order.", "r²SCAN's large moments on Mn made several metals' volumes over 5% too large in our tests."], "caution": "Some of these results are doubtful; see the notes after them.", "values": {"formation_energy_eV_per_atom": -0.25, "energy_above_hull_meV_per_atom": 50, "cohesive_energy_eV_per_atom": 3.61, "band_gap_eV": 0.0, "states_at_fermi_level_per_eV_per_atom": 0.36, "unenhanced_sommerfeld_coefficient_mJ_per_K2_per_mol_of_atoms": 0.84, "density_g_per_cm3": 14.77, "volume_Å3_per_atom": 16.82, "magnetic_order": "antiferromagnetic", "kind_of_order_is_decided_in_this_method": true, "net_moment_μB_per_formula_unit": 0.0, "formation_energy_with_spin_orbit_eV_per_atom": -0.264, "band_gap_with_spin_orbit_eV": 0.0, "states_at_fermi_level_with_spin_orbit_per_eV_per_atom": 0.36, "dimensions_of_bonding": 3, "is_polar": false, "nearest_neighbours_Å": {"Mn–Au": 2.78}, "neighbours": {"Mn": "10 Au at 2.78 to 2.91 Å and 2 Mn at 3.03 Å [cuboctahedron]", "Au1": "5 Mn (3 at 2.81 and 2 at 2.91 Å) and 7 Au at 2.86 to 2.97 Å [cuboctahedron]", "Au2": "5 Mn at 2.78 to 2.90 Å and 7 Au at 2.86 to 2.97 Å [cuboctahedron]"}, "lowest_mixture_of_other_formulas": [{"formula": "Mn3Au5", "space_group": "P4/mmm", "share_of_atoms": 0.533, "formation_energy_eV_per_atom": -0.314, "structure_is_from": "Alexandria"}, {"formula": "Mn2Au5", "space_group": "C2/m", "share_of_atoms": 0.467, "formation_energy_eV_per_atom": -0.256, "structure_is_from": "the Materials Project"}], "energy_above_that_mixture_meV_per_atom": 37}, "measured": ["Measured on Au2Mn (body-centred tetragonal, I4/mmm): density 15.33 g/cm³ (powder, Debye-Scherrer X-ray diffraction).", "Measured on MnAu2 (I4/mmm): saturation moment per atom 1.16 μB (in a saturating field, field-induced ferromagnetic state, above 20 kOe).", "Measured on MnAu2 (tetragonal, I4/mmm): saturation moment per atom 1.13 μB (in a saturating field, field-induced ferromagnetic state, fields up to 300 kOe, pulsed-field magnetization).", "Measured on MnAu2 (tetragonal, I4/mmm): saturation moment per atom 1.16 μB (in a saturating field, field-induced ferromagnetic state, extrapolated to infinite field and 0 K, magnetization)."], "structure": {"cell": {"a": 5.747, "b": 4.11, "c": 8.547}, "sites": [["Mn", "4c", 0.1407, 0.25, 0.0891], ["Au", "4c", 0.1067, 0.25, 0.7611], ["Au", "4c", 0.1453, 0.25, 0.4235]], "relaxed_in": "r²SCAN", "before_relaxation": {"source": "a calculated one from the Alexandria database", "space_group": "Pnma", "cell": {"a": 5.81, "b": 4.183, "c": 8.472}, "sites": [["Mn", "4c", 0.153, 0.25, 0.0943], ["Au", "4c", 0.091, 0.25, 0.7687], ["Au", "4c", 0.1515, 0.25, 0.4267]]}}, "notes_on_the_results": {"notes": ["The crystal lies 50 meV per atom above another structure of this formula, one from the Materials Project in space group I4/mmm. That structure has a formation energy of −0.299 eV per atom and 16.8 Å³ per atom, and is listed with 3 atoms in its primitive cell. On its own mesh of k-points, that structure's gap is zero in r²SCAN. The Materials Project or the COD lists a sample in that space group.", "In its magnetic order, a distortion strains the crystal by up to 0.4%, which is averaged out in the structure that is given."]}, "run_times": {"relaxation_and_ground_state": ["The learned potential PET-OMat, first guess at the structure, which DFT may not use (12 atoms): 15 s on 4 vCPUs (AMD EPYC).", "Our DFT code, r²SCAN single point, 8 runs (12 atoms, spin-polarised): from 25 s (48 k-points) to 44 s (192 k-points, light settings) on 4 vCPUs (Intel Xeon), summing to 4.6 min.", "Our DFT code, r²SCAN single point, 13 runs (spin-polarised): from 14 s (12 atoms, 168 k-points, light settings) to 68 s (24 atoms, 216 k-points) on 16 vCPUs (Intel Xeon), summing to 7.6 min.", "Our DFT code, r²SCAN relaxation, 3 runs (spin-polarised, 5 steps): from 44 s (12 atoms, 210 k-points) to 69 s (24 atoms, 120 k-points) on 16 vCPUs (Intel Xeon), summing to 2.7 min.", "Our DFT code, r²SCAN single point with band energies (24 atoms, 216 k-points, bands at 186 k-points, spin-polarised): 2.3 min on 16 vCPUs (Intel Xeon).", "Our DFT code, r²SCAN single point with density of states (24 atoms, 48 k-points, 384-point k-mesh for the density of states, spin-polarised): 3.2 min on 16 vCPUs (Intel Xeon).", "Our DFT code, r²SCAN+SOC single point with density of states (24 atoms, 48 k-points, 384-point k-mesh for the density of states): 5.8 min on 16 vCPUs (Intel Xeon).", "Together these used 6.1 vCPU-hours."]}}